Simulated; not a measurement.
{"material": "amorphous W₅₄Ta₃₈Ir₈", "nominal_atomic_percent": {"Ir": 8.0, "Ta": 38.0, "W": 54.0}, "how_its_cells_were_made": "The learned potential PET-MAD-S 1.6 cooled 6 melts of about 100 atoms (starting temperature 3200 to 3600 K) at 25 to 85 K/ps, with its pressure corrected to DFT's, to 45% of their starting temperature, and then to 300 K in a few ps. VASP, in r²SCAN at one k-point, without spin, then relaxed each glass's atoms and volume at 0 K. So fast a quench leaves more disorder than a real glass has, and the composition may really crystallise or unmix.", "cell": "Number 3 of 6. One cell's values scatter about the glass's.", "atoms_in_the_cell": {"Ir": 8, "Ta": 38, "W": 54}, "structure": {"method": "A learned potential's quench, relaxed in r²SCAN by VASP.", "cubic_cell_side_angstrom": 11.96, "positions_angstrom": {"Ir": [[1.93, 10.52, 2.42], [2.32, 6.64, 0.92], [3.42, 8.24, 10.68], [1.65, 2.64, 4.46], [8.53, 7.0, 9.07], [9.94, 0.06, 6.63], [6.65, 3.6, 3.58], [0.93, 6.98, 10.52]], "Ta": [[4.1, 2.32, 2.7], [10.9, 2.39, 1.21], [2.58, 8.08, 3.63], [11.68, 10.29, 7.44], [1.59, 8.97, 8.94], [7.45, 9.42, 9.85], [1.14, 5.87, 8.07], [4.68, 3.87, 5.25], [10.58, 8.88, 9.95], [0.88, 1.75, 11.11], [0.89, 3.31, 6.87], [4.55, 5.8, 2.9], [0.52, 4.68, 0.4], [2.88, 0.26, 0.53], [5.15, 6.54, 0.31], [3.21, 3.71, 0.29], [10.98, 7.4, 7.78], [7.34, 5.9, 2.14], [10.04, 3.34, 10.58], [3.69, 2.09, 9.67], [8.54, 1.87, 7.97], [9.15, 3.05, 3.24], [2.61, 5.64, 5.58], [5.59, 5.5, 7.46], [5.54, 0.97, 4.92], [10.38, 4.39, 7.87], [7.68, 5.09, 11.34], [4.9, 11.21, 2.19], [9.03, 8.2, 2.5], [2.12, 4.81, 2.9], [9.31, 0.02, 2.15], [2.7, 10.11, 6.58], [10.55, 5.91, 10.37], [2.85, 0.1, 4.25], [11.91, 6.82, 3.09], [7.41, 11.62, 0.03], [11.24, 1.52, 8.55], [8.27, 1.09, 4.95]], "W": [[7.16, 10.75, 3.53], [9.17, 11.31, 9.2], [11.49, 5.65, 5.63], [7.82, 4.49, 8.75], [10.51, 2.67, 5.66], [7.65, 8.37, 4.87], [5.83, 2.51, 7.73], [5.84, 3.75, 0.98], [0.91, 3.8, 9.63], [9.92, 0.8, 11.2], [5.22, 1.36, 11.88], [7.19, 11.04, 6.75], [7.67, 3.75, 6.13], [1.72, 0.53, 8.31], [11.62, 3.98, 3.32], [8.63, 7.54, 11.74], [9.73, 10.03, 0.09], [11.4, 0.86, 3.66], [9.31, 5.71, 4.05], [0.07, 11.16, 10.23], [4.47, 0.03, 7.47], [5.1, 10.26, 5.2], [10.53, 8.15, 5.13], [5.61, 8.34, 3.1], [6.23, 11.95, 9.38], [3.18, 5.64, 10.23], [0.65, 10.19, 4.67], [5.32, 4.22, 10.15], [3.22, 11.21, 9.91], [6.46, 5.99, 4.88], [1.45, 2.14, 1.92], [3.34, 4.08, 7.92], [3.55, 7.25, 7.98], [3.25, 1.95, 6.4], [0.59, 0.57, 5.99], [1.16, 9.41, 11.9], [4.82, 9.56, 8.52], [5.08, 10.28, 11.37], [6.74, 1.23, 2.43], [8.22, 2.62, 0.78], [9.92, 5.27, 1.3], [1.25, 7.91, 6.06], [5.93, 7.11, 9.83], [4.5, 7.78, 5.55], [6.78, 9.01, 0.85], [11.28, 7.6, 0.59], [6.56, 8.12, 7.25], [9.57, 10.48, 4.58], [9.08, 9.22, 7.29], [8.64, 6.33, 6.5], [11.31, 9.67, 2.43], [11.94, 11.76, 0.95], [7.14, 2.29, 10.39], [3.68, 8.94, 1.34]]}}, "density": {"method": "The volume that VASP's r²SCAN gave after the learned potential's quench.", "known_error": "Against 31 measured amorphous metals it was 3% high on average, and its root-mean-square error in a change was 9%.", "g_per_cm3": 17.8}, "resistivity": {"method": "Calculated by the Kubo–Greenwood formula, in r²SCAN without spin, by our plane-wave PAW DFT code, at 500 eV on a shifted 3×3×3 mesh. The formula's delta function is broadened to a half-width of 0.1 eV at 1/e of its height. The conductivity is averaged over the axes. The structure is VASP's relaxed one, with no thermal motion, so the temperature enters only by the Fermi function. Spin–orbit coupling, localisation beyond the cell, and a real sample's impurities, voids and surfaces are left out.", "known_error": "It narrowly missed our bar on 93 measured amorphous metals with under 40% of Mn, Fe and Co. It was about 10% low on average, and the root-mean-square error of the logarithm was 26% (32% among films), against 53% for one constant. By a split made afterwards, the 71 that are based on transition metals give 21% against 28%, with 83% of clearly different pairs in the right order, where our bar is 85%. All ten that measure over 300 µΩ cm came out at 0.4 to 0.7 of that. Only one of the 93 held nitrogen, and none was a boride or phosphide of an early transition metal.", "cautions": ["Some of these results are doubtful; see the notes after them."], "at_300_k_microohm_cm": 147.0, "at_other_broadenings_microohm_cm": {"0.05 eV": 158.0, "0.2 eV": 141.0, "0.4 eV": 136.0}, "notes_on_the_results": {"cautions": ["In this cell, Bragg reflections are stronger than in most of our glasses, and such partial order can lower the resistivity.", "In this cell, the program found no broadening at which the conductivity is level at 300 K.", "Among the checked alloys that were calculated at 100 to 200 µΩ cm, one constant did as well as this method (22%), so a small difference from another such alloy may not be real."]}}, "density_of_states": {"method": "Our sums over the same levels, in r²SCAN without spin, by our plane-wave PAW DFT code, each broadened by exp(−x²/s²) with s = 0.15 eV, and counting both spins.", "known_error": "It wasn't checked against measurements. A measured Sommerfeld coefficient is larger than the bare one, by the electrons' coupling to vibrations and spins.", "at_the_fermi_level_per_ev_and_atom": 0.72}, "run_times": ["r²SCAN ground state and Kubo–Greenwood sums in our DFT code (100 atoms): 333 s on 16 vCPUs (AMD EPYC)."]}